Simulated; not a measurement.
{"formula": "Na3AlP2", "space_group": "Ibam", "property": "Seebeck coefficient against doping and temperature", "of": {"carriers": "holes"}, "method": {"name": "Boltzmann equation at a constant relaxation time, on HSE06's bands with spin–orbit coupling, as our own script fitted them to its levels and r²SCAN's", "program": "The DFT code and BoltzTraP2 26.3.1", "known_error": "In our only tests with gaps over 1 eV in r²SCAN, on three oxides and TiCoSb, whose gaps reach 2.2 eV, it fell short of all 14 measured coefficients, typically by a third."}, "notes": ["BoltzTraP2 interpolated the bands from 350 k-points that symmetry leaves distinct, and misses further points near the edges by about 2 meV.", "Each mass is that of one parabolic band with as many holes and the same conductivity or Seebeck coefficient.", "The values without an axis are for grains of all orientations side by side.", "While one sign of carrier conducts, the coefficient depends on how the relaxation time changes with energy, and not on its length. The second set of values has scattering in proportion to the density of states, which in doped crystals missed measurements by more, nearly always falling short, and sometimes had the wrong sign.", "Doping only moves the Fermi level in the static crystal's bands, which is crude at 10²¹ per cm³. Phonon drag and polarons are left out, and whether the crystal can be so doped or so heated isn't calculated.", "The remaining notes are on the crystal's structure and ground state.", "The gap in r²SCAN is typically 20 to 30% too narrow, by our tests."], "caution": "Some of these results are doubtful; see the notes after them.", "structure": {"cell": {"a": 6.758, "b": 13.198, "c": 6.003}, "sites": [["Na", "4a", 0, 0, 0.25], ["Na", "8j", 0.1881, 0.3091, 0], ["Al", "4b", 0.5, 0, 0.25], ["P", "8j", 0.1975, 0.6013, 0]], "relaxed_in": "r²SCAN", "starting_structure": "a measured one from the Crystallography Open Database"}, "values": {"net_doping_per_cm3": [1e+18, 1e+19, 1e+20, 1e+21], "seebeck_coefficient_microvolt_per_K": {"300 K": [679, 481, 283, 103], "600 K": [751, 553, 355, 163], "900 K": [787, 588, 390, 193]}, "seebeck_coefficient_with_scattering_by_density_of_states_microvolt_per_K": {"300 K": [650, 452, 256, 77], "600 K": [715, 517, 319, 126], "900 K": [751, 553, 355, 158]}, "seebeck_coefficient_by_axis_microvolt_per_K": {"a": {"300 K": [664, 466, 269, 92], "600 K": [734, 535, 338, 145], "900 K": [772, 574, 376, 180]}, "b": {"300 K": [691, 492, 294, 95], "600 K": [739, 541, 342, 140], "900 K": [768, 570, 371, 171]}, "c": {"300 K": [682, 483, 286, 106], "600 K": [758, 559, 362, 170], "900 K": [792, 594, 396, 198]}}, "conductivity_over_relaxation_time_1e18_per_ohm_m_s": {"300 K": [0.02, 0.2, 2.0, 20], "600 K": [0.019, 0.19, 1.9, 19], "900 K": [0.017, 0.17, 1.7, 16]}, "conductivity_over_relaxation_time_by_axis_1e18_per_ohm_m_s": {"a": {"300 K": [0.012, 0.12, 1.2, 11], "600 K": [0.01, 0.1, 1.0, 9.2], "900 K": [0.0086, 0.085, 0.85, 7.7]}, "b": {"300 K": [0.0065, 0.065, 0.66, 7.2], "600 K": [0.0063, 0.063, 0.62, 5.8], "900 K": [0.0052, 0.052, 0.52, 4.7]}, "c": {"300 K": [0.041, 0.41, 4.1, 42], "600 K": [0.041, 0.41, 4.1, 41], "900 K": [0.038, 0.38, 3.8, 37]}}, "fermi_level_below_the_valence_band_top_eV": {"300 K": [-0.14, -0.08, -0.02, 0.08], "600 K": [-0.33, -0.21, -0.09, 0.05], "900 K": [-0.55, -0.37, -0.19, 0.01]}, "conductivity_mass_in_electron_masses": {"300 K": [1.4, 1.4, 1.4, 1.4], "600 K": [1.5, 1.5, 1.5, 1.5], "900 K": [1.6, 1.6, 1.6, 1.7]}, "seebeck_mass_in_electron_masses": {"300 K": [4.2, 4.2, 4.1, 3.7], "600 K": [3.7, 3.7, 3.7, 3.5], "900 K": [3.2, 3.2, 3.2, 3.0]}, "highest_power_factor_over_relaxation_time_1e10_W_per_m_K2_s": {"300 K": 23, "600 K": 50, "900 K": 61}, "doping_at_that_power_factor_per_cm3": {"300 K": 5e+20, "600 K": 1e+21, "900 K": 1e+21}, "seebeck_coefficient_at_that_power_factor_microvolt_per_K": {"300 K": 154, "600 K": 163, "900 K": 193}, "gap_of_these_bands_eV": 2.19}, "ground_state": {"method": "r²SCAN", "program": "dft", "energy_above_hull_meV_per_atom": 0, "magnetic_order": "none"}, "notes_on_the_results": {"notes": ["The bands are r²SCAN's, corrected by a fit to HSE06's own levels at 73 k-points. Near the edges the fit misses a point that is left out of it by about 8 meV, on average.", "The bands have a gap of 2.19 eV, against a gap of 1.88 eV in r²SCAN with spin–orbit coupling.", "Within 0.3 eV of their top, the valence bands have maxima at the zone-boundary point k = (0.5, 0.5, 0) (one valley), at a point near k = (0, 0, 0.5) (2 valleys, 0.01 eV lower) and at Γ (one valley, 0.15 eV lower). Here k is in the reciprocal axes of the conventional cell. Valleys with a barrier of under 15 meV between them count as one.", "The highest power factor is sought among the dopings of 10¹⁷ to 10²¹ per cm³ that give the coefficient the carriers' own sign, and leave the Fermi level within 0.5 eV of the gap. At 600 and 900 K it is still rising at one of those limits."]}, "run_times": {"this_property": ["r²SCAN+SOC single point with band energies, 7 runs (12 atoms, 32 k-points): from 6 s (bands at 4 k-points) to 20 s (bands at 49 k-points) on 16 vCPUs, summing to 99 s.", "r²SCAN+SOC single point with band energies (12 atoms, 32 k-points, bands at 3 k-points): 13 s on 4 vCPUs (Intel Xeon 6975P-C).", "Gaussian-process model of a hybrid's correction to the bands, 4 runs: 2 to 4 s each on 4 vCPUs (Intel Xeon), summing to 11 s.", "HSE06+SOC single point with band energies, 3 runs (12 atoms, 16 k-points, light settings): from 81 s to 2.0 min (both of those: bands at 20 k-points) on 16 vCPUs (Intel Xeon), summing to 5.0 min.", "BoltzTraP2, band interpolation and Boltzmann transport (12 atoms, 10 bands, 350 irreducible k-points): 10 s on 4 vCPUs (Intel Xeon).", "BoltzTraP2, band interpolation and search for valleys (12 atoms, 10 bands, 350 irreducible k-points): 7 s on 4 vCPUs (Intel Xeon).", "Together these used 1.8 vCPU-hours."]}}